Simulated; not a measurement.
{"step": "CH3CH2CH2CH* → CH3CH2CH2C* + H*", "face": "η₂-CuAl(001)", "about": "Part of a network of reactions for the thermal atomic layer deposition of CuAl on itself. The slab was cut from the crystal at rev-vdW-DF2's lattice (a = 12.064, b = 4.085, c = 6.914 Å), and is 11.3 Å thick, with its lowest 70% of atoms held and Al and Cu outermost. That cell is monoclinic, with β = 124.9°. In rev-vdW-DF2 it had the lowest surface energy of 43 endings of 6 low-index faces that aren't polar, each in its smallest cell, at chemical potentials midway between those of the film's equilibria with its two neighbouring solids. In rev-vdW-DF2's tests of this slab with Cl, CO and an adatom, a finer k-mesh than the energies' moved an energy of adsorption by up to 0.02 eV (1.6%), a wider cell (where the site was the same) by 0.01 eV (1.1%), and more held layers by 0.05 eV (3.6%), where the percentages are of those energies' mean size. The film is taken to be this form of the crystal, though it may grow in another, or be amorphous.", "method": "Plane-wave PAW DFT in our DFT code. rev-vdW-DF2 made the structures and vibrations, from starts that learned potentials proposed, and r²SCAN+rVV10, optB88-vdW and RPBE are single points on those structures. optB88-vdW is close kin to rev-vdW-DF2, so their agreement shows little, and RPBE has no dispersion, so it binds large fragments too weakly. A star marks what is adsorbed. Each fragment is alone in its cell on a clean face, where a film that grows is crowded and rough. Energies are electronic, with no zero-point energy unless they say so. The slab is Al60Cu55, with its lowest 80 atoms held, in a cell of 1.23 nm² by 30 Å, with a dipole correction. Its k-mesh is 2×2 shifted for structures and 3×3 shifted for energies, which are extrapolated from a Gaussian smearing of 0.2 eV. Each energy had a search for lower electronic states. rev-vdW-DF2's also tested for a magnet, and the other methods have spin only where it found one. Wavenumbers are with the slab held still, so by the reduced mass the stretch of a bond to one of its atoms is too low, by up to about half where that atom is much the lighter. Reactants and products are each at their lowest found, and apart, from runs that aren't among those timed here. Atoms count as bonded within 1.22 times the sum of their covalent radii plus 0.1 Å, and hollows of different stacking aren't told apart.", "search": "The learned potential PET-MAD began 18 scans and 40 guesses with the bonds half made, and refined the lowest, which it also tried at 24 other places. Another learned potential climbed from 32 copies of the lowest tops. DFT tried 3 of the lowest paths, and a lower one may exist. Moves between sites and conformers are taken to be faster than the step. One calculator jumped between all these structures, which is the likely cause of any warning on its trajectory's energy.", "known_errors": ["Against 15 barriers of small molecules on Ru, Rh, Ir and NiAl, derived from measurements (three are those of functionals that match molecular beams, one of them RPBE), the mean absolute error was 0.41 eV (46% of the mean size) in rev-vdW-DF2, 0.50 (55%) in r²SCAN+rVV10, 0.35 (39%) in optB88-vdW and 0.16 (18%) in RPBE. On average rev-vdW-DF2 put the 7 from the gas 0.56 eV (77%) too low, the 5 splittings on the surface 0.29 eV (31%) too low and the 3 recombinations 0.28 eV (22%) too high. In rev-vdW-DF2, 29 differences between them of over 0.2 eV (0.87 on average) were 58% off, and 86% had the right sign. So rev-vdW-DF2 missed our pass mark (0.2 eV and 25%, with differences under 50% off and 85% right in sign). RPBE met it. Trends between faces are barely tested. No measured case had a halogen, a precursor or a large ligand, or was on Mo or a silicide.", "A random 162 steps were searched again on PET-MAD alone, about three times as hard and from another seed. In rev-vdW-DF2 its top was over 0.1 eV lower (about 14% of a typical barrier) in 24, and that much higher in 11. Only 10 of the lower ones were converged saddles that lead to the products, and those were at most 0.5 eV lower.", "As a test of the program alone, VASP made r²SCAN+rVV10 single points on the same structures for 1099 steps of smaller fragments without spin. Its barriers differed from our DFT code's by a mean 0.004 eV (0.6% of their mean size), and by at most 0.03."], "outcome": "The top is a saddle that was converged on DFT's forces, with a negative curvature along its mode. DFT relaxations from its two sides gave the structures before and after it. Those could stop at 0.05 eV/Å, so either may be a shelf and no true minimum.", "top_above_the_reactants_eV": {"rev-vdW-DF2": 1.63, "r²SCAN+rVV10": 1.49, "optB88-vdW": 1.73, "RPBE": 1.83, "range": "0.34 eV, 20% of their mean size (0.24 eV without RPBE)"}, "reaction_energy_eV": {"rev-vdW-DF2": 0.54, "r²SCAN+rVV10": 0.43, "optB88-vdW": 0.54, "RPBE": 0.67, "range": "0.24 eV, 44% of their mean size (0.11 eV without RPBE)", "signs": "agree"}, "rates": {"about": "By transition-state theory, at kT/h over the highest in free energy of the top and the two sides, with no tunnelling, diffusion or count of equivalent paths. Where two fragments meet, a constant is per site, and is to be multiplied by both coverages. The adsorbate's atoms vibrate harmonically on a rigid slab, with imaginary modes and those under 50 cm⁻¹ raised to that, which understates the entropy of what is loosely bound.", "°C": [200, 300, 400], "forward": {"rev-vdW-DF2_zero_point_change_to_the_top_eV": -0.15, "rev-vdW-DF2_prefactor_over_the_top_at_300_°C_per_s": "1.0e+13", "log10_rate_constant_per_s": {"rev-vdW-DF2": [-2.9, -0.1, 2.0], "r²SCAN+rVV10": [-1.3, 1.2, 3.1], "optB88-vdW": [-3.9, -0.9, 1.2], "RPBE": [-5.0, -1.8, 0.5], "range": [3.7, 3.0, 2.6], "range_without_RPBE": [2.6, 2.1, 1.9]}}, "backward": {"rev-vdW-DF2_zero_point_change_to_the_top_eV": -0.03, "rev-vdW-DF2_prefactor_over_the_top_at_300_°C_per_s": "9.3e+12", "log10_rate_constant_per_s": {"rev-vdW-DF2": [1.6, 3.6, 5.0], "r²SCAN+rVV10": [2.0, 3.9, 5.3], "optB88-vdW": [0.5, 2.7, 4.3], "RPBE": [0.8, 3.0, 4.5], "range": [1.5, 1.2, 1.0], "range_without_RPBE": [1.5, 1.2, 1.0]}}}, "in_rev-vdW-DF2": {"apart": {"CH3CH2CH2CH*": "C to 2 Al", "CH3CH2CH2C*": "C to 2 Al and 2 Cu", "H*": "H to 1 Al"}, "along_the_path": {"before": {"eV_against_the_top_on_the_structures_mesh": -0.78, "parting_C1–H2_Å": 1.12, "bonded": "C to 2 Al"}, "top": {"eV_against_the_top_on_the_structures_mesh": 0.0, "parting_C1–H2_Å": 1.81, "bonded": "C to 2 Al and 1 Cu; H to 1 Cu"}, "after": {"eV_against_the_top_on_the_structures_mesh": -0.72, "parting_C1–H2_Å": 3.1, "bonded": "C to 2 Al and 2 Cu; H to 1 Al and 1 Cu"}}, "at_the_top": {"bonds_to_the_slab_Å": {"C1–Al(s)": [1.98, 1.99], "C1–Cu(s)": [2.15], "H2–Cu(s)": [1.53]}, "own_bonds_Å": {"C1–C3": 1.53, "C3–C6": 1.53, "C6–C9": 1.52}, "bader_charge_e": -1.53, "bader_charges_e": {"C1": -1.45, "C3": 0.07, "C6": 0.06, "C9": 0.02}, "work_function_eV": {"clean": 4.09, "with_it": 3.8}, "d_band_centre_of_the_bonded_atoms_when_clean_eV": -3.45, "largest_move_of_a_slab_atom_Å": 0.24, "wavenumbers_cm-1": "795i 42 70 96 134 194 256 287 306 382 476 582 745 834 855 961 1043 1049 1076 1210 1245 1291 1325 1355 1410 1419 1432 1444 1781 2875 2887 2906 2924 2947 2967 3001", "structure_Å": "C1 0.00 0.00 1.14; H2 1.50 -0.93 1.58; C3 -0.33 0.06 2.64; H4 -1.27 0.64 2.75; H5 -0.55 -0.95 3.03; C6 0.73 0.70 3.54; H7 1.66 0.11 3.47; H8 0.39 0.62 4.59; C9 1.03 2.17 3.24; H10 1.50 2.30 2.24; H11 1.74 2.59 3.96; H12 0.11 2.78 3.26; Al(s) -0.97 -1.24 -0.08; Cu(s) 1.60 -0.93 0.05; Al(s) 0.64 1.51 0.04"}}, "run_times": ["a search for a fragment's poses with the learned potential PET-MAD (127 atoms): 1,036 s on 16 vCPUs (Intel Xeon).", "a search for a step's saddles with the learned potential PET-MAD (127 atoms): 1,577 s on 16 vCPUs (AMD EPYC).", "rev-vdW-DF2 search for a saddle and its ends in our DFT code, with the learned potential PET-MAD choosing the steps (127 atoms): 3,370 s on 16 vCPUs (Intel Xeon).", "rev-vdW-DF2 relaxation of a slab in our DFT code (115 atoms): 109 s on 16 vCPUs (Intel Xeon).", "rev-vdW-DF2 single point on a slab in our DFT code, with a search for lower electronic states, 3 runs (115 to 127 atoms): 36 to 595 s each on 16 vCPUs (AMD EPYC, Intel Xeon).", "r²SCAN+rVV10 single point on a slab in our DFT code, with a search for lower electronic states, 2 runs (115 to 127 atoms): 228 to 338 s each on 16 vCPUs (AMD EPYC, Intel Xeon).", "optB88-vdW single point on a slab in our DFT code, with a search for lower electronic states, 2 runs (115 to 127 atoms): 68 to 135 s each on 16 vCPUs (AMD EPYC, Intel Xeon).", "RPBE single point on a slab in our DFT code, with a search for lower electronic states, 2 runs (115 to 127 atoms): 85 to 205 s each on 16 vCPUs (AMD EPYC, Intel Xeon).", "searches for saddles and their ends with a learned potential, and not DFT (127 atoms): 28 s on one shared H100.", "rev-vdW-DF2 force constants of an adsorbate by finite differences in our DFT code, 2 runs (127 atoms): 920 to 1,003 s each on 16 vCPUs (AMD EPYC)."]}